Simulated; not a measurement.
{"formula": "HfVSn", "space_group": "P4/nmm", "property": "orbital make-up of the electronic states", "method": {"name": "r²SCAN, with Löwdin's projections of the states", "program": "our DFT code", "known_error": "In our tests on 61 crystals, our DFT code and VASP agreed within 0.05 eV on a centre and 1 point on a share nine times in ten, but another choice of orbitals often changes a share by 10 to 60% of itself, and typically moves a centre by 0.1 eV, or by 0.3 for an early metal's d and 0.7 for a metal's p."}, "notes": ["Our DFT code projects the states on free atoms' orbitals, made orthogonal by Löwdin's method, and our own script averages over energy, so counts and shares are approximate.", "A shell's centre is the mean energy of the middle 80% of its filled states, over all its element's atoms, and its marks are the means around their 10% and 90% points. Its count includes its share of the bonds, so a formally empty shell has one too.", "Energies are from the Fermi level, and states are counted down to −17 eV. A shell may have gaps between its marks, so its centre is a mean and needn't be a level. Weight in a distant band can pull a mark far out, and the centre too.", "Densities of states are of both spins, and are converged to about 5%, except beside narrow peaks and in dips. Those at the Fermi level are averaged over about 0.1 eV, so beside a steep edge they take in its tail.", "The rest of the states lies in shells that aren't named, such as most elements' outer s, or in no orbital, as between the atoms. Most metals' empty p shells aren't projected on, so their neighbours' counts and shares take in part of that weight.", "These states are calculated without spin–orbit coupling, which would split Hf 5d and Sn 5p.", "The remaining notes are on the crystal's structure and ground state.", "r²SCAN's large moments on V made several metals' volumes over 5% too large in our tests."], "caution": "The crystal's structure or ground state is in some doubt; see the notes after the results.", "values": {"filled_shells": {"Hf 5d": {"electrons_per_atom": 3.2, "centre_eV": -1.9, "lower_mark_eV": -5.8, "upper_mark_eV": -0.5}, "V 3d": {"electrons_per_atom": 3.9, "centre_eV": -1.49, "lower_mark_eV": -3.3, "upper_mark_eV": -0.5}, "Sn 5s": {"electrons_per_atom": 1.3, "centre_eV": -8.34, "lower_mark_eV": -9.4, "upper_mark_eV": -5.7}, "Sn 5p": {"electrons_per_atom": 3.2, "centre_eV": -3.07, "lower_mark_eV": -5.0, "upper_mark_eV": -1.3}}, "states_at_the_fermi_level_per_eV_per_atom": 0.48, "mean_states_per_eV_per_atom_in_ranges_from_the_fermi_level": {"−1.5 to 0 eV": 1.03, "−0.3 to 0 eV": 0.52, "0 to 0.3 eV": 0.4, "0 to 1.5 eV": 0.67}, "shares_at_the_fermi_level_percent": {"V 3d": 50, "Hf 5d": 38, "Sn 5p": 7, "the rest": 4}, "states_at_the_fermi_level_per_eV_per_atom_of_its_element": {"Hf 5d": 0.54, "V 3d": 0.71, "Sn 5s": 0.004, "Sn 5p": 0.1}}, "structure": {"origin_choice": 2, "cell": {"a": 3.899, "c": 7.695}, "sites": [["Hf", "2c", 0.25, 0.25, 0.3677], ["V", "2a", 0.75, 0.25, 0], ["Sn", "2c", 0.25, 0.25, 0.7464]], "relaxed_in": "r²SCAN", "starting_structure": "a calculated one from the Alexandria database"}, "ground_state": {"method": "r²SCAN", "program": "our DFT code", "energy_above_hull_meV_per_atom": 78, "magnetic_order": "antiferromagnetic"}, "notes_on_the_results": {"notes": ["Within 1.5 eV of the Fermi level the density of states, per eV and atom and averaged over about 0.1 eV, is highest (1.74) at −1.40 eV. It stays above half of that from −1.58 to −0.58 eV, which reaches beyond those 1.5 eV. Within 1.5 eV of the Fermi level it is lowest (0.37) at +0.60 eV.", "The remaining notes are on the crystal's structure and ground state.", "Only some starts reach its moments, and DFT often gives such a metal moments that the real one lacks, so this one's may not be real."]}, "run_times": {"this_property": ["Our DFT code, r²SCAN single point with density of states (12 atoms, 243 k-points, 1,445-point k-mesh for the density of states, spin-polarised): 56 s on 16 vCPUs (Intel Xeon)."]}}